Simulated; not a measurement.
{"step": "HCN* → CN* + H*", "face": "TaSi₂(10-12)", "about": "Part of a network of reactions for the thermal atomic layer deposition of TaSi2 on itself. The slab was cut from the crystal at rev-vdW-DF2's lattice (a = 4.800, c = 6.586 Å), and is 7.6 Å thick, with its lowest 52% of atoms held and Si outermost. In rev-vdW-DF2 it had the lowest surface energy of 24 endings of 6 low-index faces that aren't polar, each in its smallest cell, at chemical potentials midway between those of the film's equilibria with its two neighbouring solids. In rev-vdW-DF2's tests of this slab with Cl, CO and an adatom, a finer k-mesh than the energies' moved an energy of adsorption by up to 0.009 eV (0.6%), a wider cell (where the site was the same) by 0.01 eV (0.7%), and more held layers by 0.06 eV (3.8%), where the percentages are of those energies' mean size.", "method": "Plane-wave PAW DFT in our DFT code. rev-vdW-DF2 made the structures and vibrations, from starts that learned potentials proposed, and r²SCAN+rVV10, optB88-vdW and RPBE are single points on those structures. optB88-vdW is close kin to rev-vdW-DF2, so their agreement shows little, and RPBE has no dispersion, so it binds large fragments too weakly. A star marks what is adsorbed. Each fragment is alone in its cell on a clean face, where a film that grows is crowded and rough. Energies are electronic, with no zero-point energy unless they say so. The slab is Ta27Si60, with its lowest 45 atoms held, in a cell of 1.53 nm² by 22.5 Å, with a dipole correction. Its k-mesh is 2×2 shifted for structures and 3×3 shifted for energies, which are extrapolated from a Gaussian smearing of 0.2 eV. Each energy had a search for lower electronic states. rev-vdW-DF2's also tested for a magnet, and the other methods have spin only where it found one. Wavenumbers are with the slab held still, so by the reduced mass the stretch of a bond to one of its atoms is too low, by up to about half where that atom is much the lighter. Reactants and products are each at their lowest found, and apart, from runs that aren't among those timed here. Free molecules and solids were relaxed in rev-vdW-DF2 too, in cells and meshes of their own, and each method has one cutoff for them and the slab. Atoms count as bonded within 1.22 times the sum of their covalent radii plus 0.1 Å, and hollows of different stacking aren't told apart.", "search": "The learned potential PET-MAD began 18 scans and 40 guesses with the bonds half made, and refined the lowest, which it also tried at 24 other places. Another learned potential climbed from 32 copies of the lowest tops. DFT tried 2 of the lowest paths, and a lower one may exist. Moves between sites and conformers are taken to be faster than the step. One calculator jumped between all these structures, which is the likely cause of any warning on its trajectory's energy.", "known_errors": ["Against 15 barriers of small molecules on Ru, Rh, Ir and NiAl, derived from measurements (three are those of functionals that match molecular beams, one of them RPBE), the mean absolute error was 0.41 eV (46% of the mean size) in rev-vdW-DF2, 0.50 (55%) in r²SCAN+rVV10, 0.35 (39%) in optB88-vdW and 0.16 (18%) in RPBE. On average rev-vdW-DF2 put the 7 from the gas 0.56 eV (77%) too low, the 5 splittings on the surface 0.29 eV (31%) too low and the 3 recombinations 0.28 eV (22%) too high. In rev-vdW-DF2, 29 differences between them of over 0.2 eV (0.87 on average) were 58% off, and 86% had the right sign. So rev-vdW-DF2 missed our pass mark (0.2 eV and 25%, with differences under 50% off and 85% right in sign). RPBE met it. Trends between faces are barely tested. No measured case had a halogen, a precursor or a large ligand, or was on Mo or a silicide.", "A random 162 steps were searched again on PET-MAD alone, about three times as hard and from another seed. In rev-vdW-DF2 its top was over 0.1 eV lower (about 14% of a typical barrier) in 24, and that much higher in 11. Only 10 of the lower ones were converged saddles that lead to the products, and those were at most 0.5 eV lower.", "As a test of the program alone, VASP made r²SCAN+rVV10 single points on the same structures for 1099 steps of smaller fragments without spin. Its barriers differed from our DFT code's by a mean 0.004 eV (0.6% of their mean size), and by at most 0.03."], "outcome": "The top is a saddle that was converged on DFT's forces, with a negative curvature along its mode. DFT relaxations from its two sides gave the structures before and after it. Those could stop at 0.05 eV/Å, so either may be a shelf and no true minimum.", "top_above_the_reactants_eV": {"rev-vdW-DF2": 1.09, "r²SCAN+rVV10": 1.13, "optB88-vdW": 1.1, "RPBE": 1.1, "range": "0.04 eV, 4% of their mean size (0.04 eV without RPBE)"}, "top_above_the_free_molecule_eV": {"rev-vdW-DF2": -1.0, "r²SCAN+rVV10": -1.09, "optB88-vdW": -0.93, "RPBE": -0.15, "range": "0.94 eV, 119% of their mean size (0.16 eV without RPBE)", "signs": "agree"}, "reaction_energy_eV": {"rev-vdW-DF2": 0.4, "r²SCAN+rVV10": 0.35, "optB88-vdW": 0.37, "RPBE": 0.42, "range": "0.07 eV, 18% of their mean size (0.05 eV without RPBE)", "signs": "agree"}, "rates": {"about": "By transition-state theory, at kT/h over the highest in free energy of the top and the two sides, with no tunnelling, diffusion or count of equivalent paths. Where two fragments meet, a constant is per site, and is to be multiplied by both coverages. The adsorbate's atoms vibrate harmonically on a rigid slab, with imaginary modes and those under 50 cm⁻¹ raised to that, which understates the entropy of what is loosely bound.", "°C": [200, 300, 400], "forward": {"rev-vdW-DF2_zero_point_change_to_the_top_eV": -0.18, "rev-vdW-DF2_prefactor_over_the_top_at_300_°C_per_s": "2.5e+13", "log10_rate_constant_per_s": {"rev-vdW-DF2": [3.6, 5.4, 6.7], "r²SCAN+rVV10": [3.1, 5.0, 6.4], "optB88-vdW": [3.5, 5.3, 6.6], "RPBE": [3.5, 5.3, 6.6], "range": [0.5, 0.4, 0.3], "range_without_RPBE": [0.5, 0.4, 0.3]}}, "backward": {"rev-vdW-DF2_zero_point_change_to_the_top_eV": -0.05, "rev-vdW-DF2_prefactor_over_the_top_at_300_°C_per_s": "9.8e+12", "log10_rate_constant_per_s": {"rev-vdW-DF2": [6.1, 7.4, 8.3], "r²SCAN+rVV10": [5.1, 6.6, 7.6], "optB88-vdW": [5.7, 7.0, 7.9], "RPBE": [6.2, 7.4, 8.3], "range": [1.1, 0.8, 0.7], "range_without_RPBE": [1.0, 0.8, 0.7]}}, "from_the_gas": {"about": "Of an ideal gas that is trapped at every collision, and then either leaves or takes this step, on 15 sites a nm².", "collisions_per_site_and_s_at_10_Pa": [16000.0, 14000.0, 13000.0], "log10_chance_per_collision": {"rev-vdW-DF2": [0.0, 0.0, 0.0], "r²SCAN+rVV10": [0.0, 0.0, 0.0], "optB88-vdW": [0.0, 0.0, 0.0], "RPBE": [-1.4, -1.7, -2.0], "range": [1.4, 1.7, 2.0], "range_without_RPBE": [0.0, 0.0, 0.0]}}}, "in_rev-vdW-DF2": {"apart": {"HCN*": "C to 1 Si and 1 Ta; N to 2 Si and 1 Ta", "CN*": "C to 2 Ta; N to 1 Si and 1 Ta", "H*": "H to 1 Si and 1 Ta"}, "along_the_path": {"before": {"eV_against_the_top_on_the_structures_mesh": -0.1, "parting_C1–H2_Å": 1.21, "bonded": "C to 2 Ta; H to 1 Ta; N to 1 Si and 1 Ta"}, "top": {"eV_against_the_top_on_the_structures_mesh": 0.0, "parting_C1–H2_Å": 1.55, "bonded": "C to 2 Ta; H to 1 Ta; N to 1 Si and 1 Ta"}, "after": {"eV_against_the_top_on_the_structures_mesh": -0.4, "parting_C1–H2_Å": 2.37, "bonded": "C to 2 Ta; H to 2 Ta; N to 1 Si and 1 Ta"}}, "at_the_top": {"bonds_to_the_slab_Å": {"C1–Ta(s)": [2.03, 2.43], "H2–Ta(s)": [1.86], "N3–Si(s)": [1.85], "N3–Ta(s)": [2.4]}, "own_bonds_Å": {"C1–N3": 1.26}, "bader_charge_e": -1.52, "bader_charges_e": {"C1": 0.19, "H2": -0.15, "N3": -1.55}, "work_function_eV": {"clean": 4.94, "with_it": 4.91}, "d_band_centre_of_the_bonded_atoms_when_clean_eV": 0.59, "largest_move_of_a_slab_atom_Å": 1.36, "wavenumbers_cm-1": "758i 242 336 377 395 481 531 1522 1588", "structure_Å": "C1 0.00 0.00 0.08; H2 0.91 -1.26 0.07; N3 -1.14 -0.08 0.61; Ta(s) -1.54 1.00 -1.51; Ta(s) 1.56 -0.08 -1.22; Si(s) -2.19 -1.46 -0.04"}}, "notes": ["No barrier was sought between the gas and its adsorbed state."], "notes_on_the_results": {"doubts": ["CN* moves an atom of the slab by 1.36 Å, so it doesn't simply lie on the face as that was cut.", "The top moves an atom of the slab by 1.36 Å, so it doesn't simply lie on the face as that was cut."]}, "run_times": ["a search for a fragment's poses with the learned potential PET-MAD (90 atoms): 151 s on 16 vCPUs (AMD EPYC).", "a search for a step's saddles with the learned potential PET-MAD (90 atoms): 513 s on 16 vCPUs (AMD EPYC).", "rev-vdW-DF2 search for a saddle and its ends in our DFT code, with the learned potential PET-MAD choosing the steps, 2 runs (90 atoms): 577 to 606 s each on 16 vCPUs (AMD EPYC, Intel Xeon).", "rev-vdW-DF2 relaxation of a slab in our DFT code (87 atoms): 36 s on 16 vCPUs (AMD EPYC).", "rev-vdW-DF2 single point on a slab in our DFT code, with a search for lower electronic states, 3 runs (87 to 90 atoms): 24 to 329 s each on 16 vCPUs (AMD EPYC).", "r²SCAN+rVV10 single point on a slab in our DFT code, with a search for lower electronic states, 2 runs (87 to 90 atoms): 109 to 625 s each on 16 vCPUs (AMD EPYC, Intel Xeon).", "optB88-vdW single point on a slab in our DFT code, with a search for lower electronic states, 2 runs (87 to 90 atoms): 45 to 94 s each on 16 vCPUs (AMD EPYC, Intel Xeon).", "RPBE single point on a slab in our DFT code, with a search for lower electronic states, 2 runs (87 to 90 atoms): 39 to 64 s each on 16 vCPUs (AMD EPYC).", "searches for saddles and their ends with a learned potential, and not DFT (90 atoms): 6 s on one shared H100.", "rev-vdW-DF2 force constants of an adsorbate by finite differences in our DFT code (90 atoms): 305 s on 16 vCPUs (AMD EPYC)."]}